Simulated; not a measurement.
{"formula": "Sn2SeS", "space_group": "P2_1/m", "property": "band gap under pressure", "method": {"name": "r²SCAN+rVV10, from cells of slightly less and more volume with the shape and atoms relaxed, at 0 K", "program": "dft", "known_error": "In our tests of r²SCAN on nine mostly stiff crystals without moments, the gap's dE/d ln V was on average 1.0 eV from the measured one and its dE/dP 7 meV per GPa, though a soft crystal's error per GPa can be many times that."}, "notes": ["Its molecules, chains or layers are only weakly bound to one another, so the modulus, and any slope per GPa, is rough.", "The slopes leave out spin–orbit coupling, which can change them."], "caution": "Some of these results are doubtful; see the notes after them.", "structure": {"cell": {"a": 4.536, "b": 4.039, "c": 11.308, "beta": 90.18}, "sites": [["Sn", "2e", 0.1095, 0.25, 0.3748], ["Sn", "2e", 0.3598, 0.25, 0.8895], ["Se", "2e", 0.4822, 0.25, 0.6506], ["S", "2e", 0.011, 0.25, 0.1445]], "relaxed_in": "r²SCAN+rVV10", "starting_structure": "a calculated one from the Open Quantum Materials Database"}, "values": {"gap_slope_with_pressure_meV_per_GPa": null, "gap_slope_with_log_volume_eV": null, "least_direct_gap_slope_with_log_volume_eV": 4.49, "hydrostatic_bulk_modulus_GPa": 29.8}, "ground_state": {"method": "r²SCAN+rVV10", "program": "dft", "energy_above_hull_meV_per_atom": 4, "band_gap_eV": 0.78, "band_gap_with_spin_orbit_eV": 0.76, "magnetic_order": "none"}, "notes_on_the_results": {"notes": ["With 2% less and more volume (steps of 0.02 in ln V), and the shape and atoms relaxed, the pressure changes by +0.64 and −0.55 GPa, which is a bulk modulus of 29.8 GPa. Each 1% of volume changes a by 0.62%, b by 0.06% and c by 0.33%, and the angles too.", "The r²SCAN+rVV10 gap changes by −52 meV when squeezed and by +63 meV when stretched. Those make no single slope. The squeezed side alone gives a dE/d ln V of 2.59 eV and the stretched side 3.13, and neither counts as a result.", "The least direct gap changes by −89 meV when squeezed and by +91 meV when stretched, so its dE/d ln V is 4.49 eV and its dE/dP is −150.8 meV per GPa.", "The remaining notes are on the crystal's structure and ground state.", "At its size, the gap in r²SCAN+rVV10 is typically 20 to 40% too narrow, by our tests, and can be under half the real one."]}, "run_times": {"this_property": ["r²SCAN+rVV10 relaxation in a fixed cell, 7 runs (8 atoms, 192 k-points): from 8 s (1 step) to 29 s (7 steps) on 16 vCPUs (AMD EPYC), summing to 2.1 min.", "r²SCAN+rVV10 single point with band energies, 3 runs (8 atoms, 100 k-points, bands at 61 k-points): 6 to 9 s each on 16 vCPUs (AMD EPYC), summing to 23 s.", "Together these used 39 vCPU-minutes."]}}